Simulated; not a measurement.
{"formula": "Ir3Te4S2", "space_group": "C2/m", "property": "relaxed structure and formation energy", "method": {"name": "r²SCAN", "program": "our DFT code", "known_error": "On compounds other than oxides and halides in our tests, it missed measured formation enthalpies by 0.06 eV per atom and volumes by 1.6% on average. Its competing phases and elements may have used any of our builds. Put on one zero, their energies agreed within 0.13 meV per atom in nine of ten, but about one magnetic run in fifty ended in another state."}, "notes": ["A learned potential took the relaxation's first steps, and DFT finished it. No distortion of lower symmetry was looked for, except any that an order of spins or orbitals brings, so the crystal may be unstable against one.", "The values with spin–orbit coupling rest on a further run, with no atom moved. All the others leave it out. In our tests on six compounds, our DFT code and VASP differed by 0.01 eV per atom on average in the coupling's effect on the formation energy.", "The hull is built from a list of measured and predicted phases of these elements, in the same method. Most of those were relaxed by a learned potential and then loosely by DFT, which in a few left the potential's cell as it was.", "In our tests the cohesive energies of 22 transition metals missed by 0.4 eV per atom on average, and a compound carries its elements' errors in proportion.", "The states at the Fermi level are averaged over about 0.1 eV.", "A label such as Ir1 counts that element's sites, in the structure's order.", "The formation energy is relative to fcc Ir, trigonal Te and orthorhombic S₈.", "Our list of phases has no other structure of this formula, so none was compared."], "values": {"formation_energy_eV_per_atom": -0.366, "energy_above_hull_meV_per_atom": 38, "cohesive_energy_eV_per_atom": 4.41, "band_gap_eV": 0.0, "states_at_fermi_level_per_eV_per_atom": 0.17, "unenhanced_sommerfeld_coefficient_mJ_per_K2_per_mol_of_atoms": 0.39, "density_g_per_cm3": 9.82, "volume_Å3_per_atom": 21.64, "magnetic_order": "none", "formation_energy_with_spin_orbit_eV_per_atom": -0.352, "band_gap_with_spin_orbit_eV": 0.0, "states_at_fermi_level_with_spin_orbit_per_eV_per_atom": 0.17, "dimensions_of_bonding": 3, "is_polar": false, "nearest_neighbours_Å": {"Ir–S": 2.44, "Ir–Te": 2.59}, "neighbours": {"Ir1": "2 S at 2.44 Å and 4 Te at 2.62 Å [IrS₂Te₄ octahedron, angles 84 to 96°]", "Ir2": "2 S at 2.46 Å and 4 Te (1 at 2.59, 2 at 2.63 and 1 at 2.67 Å) [IrS₂Te₄ octahedron, angles 80 to 104°]", "Te1": "3 Ir (2 at 2.63 and 1 at 2.67 Å)", "Te2": "3 Ir (1 at 2.59 and 2 at 2.62 Å) and 1 Te at 2.82 Å", "S": "3 Ir (1 at 2.44 and 2 at 2.46 Å)"}, "shortest_distances_of_other_pairs_Å": {"Ir–Ir": 3.89}, "lowest_mixture_of_other_formulas": [{"formula": "IrTe2", "space_group": "Pnma", "share_of_atoms": 0.667, "formation_energy_eV_per_atom": -0.346, "structure_is_from": "the Materials Project"}, {"formula": "IrS2", "space_group": "Pnma", "share_of_atoms": 0.333, "formation_energy_eV_per_atom": -0.52, "structure_is_from": "the Materials Project"}], "energy_above_that_mixture_meV_per_atom": 38}, "structure": {"cell": {"a": 19.275, "b": 3.889, "c": 5.212, "beta": 94.52}, "sites": [["Ir", "2a", 0, 0, 0], ["Ir", "4i", 0.3421, 0, 0.5228], ["Te", "4i", 0.2213, 0, 0.7425], ["Te", "4i", 0.4535, 0, 0.2771], ["S", "4i", 0.1163, 0, 0.2195]], "relaxed_in": "r²SCAN", "before_relaxation": {"source": "a calculated one from the Open Quantum Materials Database", "space_group": "C2/m", "cell": {"a": 19.376, "b": 3.918, "c": 5.216, "beta": 94.53}, "sites": [["Ir", "2a", 0, 0, 0], ["Ir", "4i", 0.3421, 0, 0.5254], ["Te", "4i", 0.2207, 0, 0.7433], ["Te", "4i", 0.4532, 0, 0.2759], ["S", "4i", 0.117, 0, 0.2173]]}}, "notes_on_the_results": {"notes": ["Through its 4 Te and 2 S, Ir1 shares edges with 2 Ir, and corners with 8 Ir (Ir–S/Te–Ir 120 to 127°). Through its 4 Te and 2 S, Ir2 shares edges with 4 Ir, and corners with 4 Ir (Ir–S/Te–Ir 120 to 127°).", "The IrTe₂ in the mixture lies 37 meV per atom below a measured form, which is in space group P-3m1 (COD 9009106).", "No lower state came from starting with parallel spins."]}, "run_times": {"relaxation_and_ground_state": ["The learned potential PET-MAD, first guess at the structure, which DFT may not use (9 atoms): 13 s on 4 vCPUs (AMD EPYC).", "Our DFT code, r²SCAN single point, 2 runs (9 atoms): 12 s (48 k-points, spin-polarised) and 15 s (200 k-points, light settings) on 4 vCPUs (AMD EPYC).", "Our DFT code, r²SCAN single point, 3 runs (9 atoms): from 7 s (200 k-points, spin-polarised, light settings) to 14 s (512 k-points) on 16 vCPUs (AMD EPYC), summing to 28 s.", "Our DFT code, r²SCAN relaxation (9 atoms, 200 k-points, 6 steps): 13 s on 16 vCPUs (AMD EPYC).", "Our DFT code, r²SCAN single point with band energies (9 atoms, 240 k-points, bands at 325 k-points): 23 s on 16 vCPUs (AMD EPYC).", "Our DFT code, r²SCAN single point with density of states (9 atoms, 120 k-points, 960-point k-mesh for the density of states): 15 s on 16 vCPUs (AMD EPYC).", "Our DFT code, r²SCAN+SOC single point with density of states (9 atoms, 120 k-points, 960-point k-mesh for the density of states): 37 s on 16 vCPUs (AMD EPYC).", "Together these used 34 vCPU-minutes."]}}